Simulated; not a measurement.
{"property": "core-level binding energies and their shifts (XPS)", "surface": "bare Rh(111)", "species": "TiI4 (titanium tetraiodide), adsorbed whole. Its Ti is bonded to 4 Rh of the surface; 3 of its I are each bonded to 3 Rh of the surface; 1 of its I is bonded to 2 Rh of the surface.", "series": ["Core levels after adsorption of compounds of Ti on bare Rh(111), changing the ligands", "Core levels after adsorption of TiI4 on the close-packed faces of bare metals, changing the metal"], "slab": "The slab was cut from the bulk crystal, with 4 atomic layers. The lowest 2 are held at the bulk's places. Here its cell has 64 Rh, Ti and 4 I in all, on 0.99 nm², which makes 1.01 of the added species per nm².", "definition": "A binding energy is the energy that takes one electron out of that atom's core shell, with the other electrons relaxed and the nuclei held, as in the main line of an X-ray photoelectron spectrum (XPS). It counts from the Fermi level. For a shift from a gas, the clean face's work function is added. A shift is this line less the other, so that a positive one is a higher binding energy. Its initial-state part is the change in the depth of the shell's Kohn–Sham level without a hole, and its final-state part is the rest, which is negative where the hole is better screened. Satellites, multiplets and vibrations are left out.", "method": "Plane-wave PAW DFT in VASP 6.6.1, in r²SCAN, RPBE and PBEsol, all on that one structure, with a cutoff of 450 eV, real-space projectors, Gaussian smearing of 0.15 eV, a Γ-centred 3×3 mesh, and the Coulomb kernel cut off across the vacuum. The PAW files are Rh, Ti_sv and I. Each energy is the difference of two self-consistent total energies, with and without the hole (ΔSCF). The hole is spherical and has no spin, and the rest of the core is frozen. The runs have no spin. The electron goes to the Fermi level. Our own classical correction, for a charge and its mirror image with the calculated dipole, takes out the repulsion of the hole's periodic images. Charges are Bader's, from critic2, and count the hole's own. They're only a rough guide to a shift, since a hole makes its atom's basin swell, and the border between two atoms of one element moves easily. So a species' gain of Bader electrons overstates what the hole draws from the slab, most of all where its atom is bonded to the surface. A bond here is a distance within about 0.4 Å of the sum of two covalent radii.", "scale": "The calculation gives only differences, so each functional is made to match one measured line of each element, which no shift depends on: Ti 2p3/2 at 453.8 eV from the Fermi level in titanium (as given by the X-Ray Data Booklet); I 3d5/2 at 627.56 eV in HI gas (as given by Beach, 1985); Rh 3d5/2 at 307.2 eV from the Fermi level in rhodium (as given by the X-Ray Data Booklet).", "known_errors": "Our lab check was on faces of metals, clean and with atoms or small molecules. r²SCAN missed 19 measured shifts of the substrate's own top atoms by 0.07 eV on average, or 20% of their mean size (RPBE by 0.06 eV and PBEsol by 0.06 eV), and by 0.1 at most, and had the right sign in 15 of the 15 of 0.2 eV or more. It missed 34 binding energies by 0.20 eV on average, or 0.05% (RPBE by 0.26 eV and PBEsol by 0.27 eV), and by 0.7 at most. In a change of those from one species or surface to another it missed by 0.29 eV, or 23% of the changes' mean size. That met our own marks. It had no case like this one, with such a species on this sort of substrate, so these values' errors may be larger. A transition metal's own line in a compound is less sure: r²SCAN missed 6 measured shifts of Ti, Cr, Fe and Co between gases by 0.45 eV on average, or 18% (HSE06 by 0.30 eV). The scale of Ti is set in a metallic crystal, and carries over to other materials less well. On such scales r²SCAN's binding energies of gases were off from measurements by -0.1 to +0.1 eV for Sn, -1.2 to -0.3 eV for Ti, -1.1 to -0.3 eV for Cr, +0.3 to +0.4 eV for Fe and +0.2 to +0.9 eV for Co (at most 0.3%), and no other element was tested. A distance between such a line and another element's has that error too, and shifts between like compounds should be surer. On the molecules by which we chose the PAW files, r²SCAN's shifts differed on average from those of all-electron PySCF, whose whole core relaxes, by 0.09 eV for Ti (3%; 3 molecules; 0.10 eV in the final-state part alone) and 0.05 eV for I (1%; 3 molecules; 0.32 eV in the final-state part alone). No all-electron calculation has tested the frozen core of Rh. In tests on Al, Cu or Ru, a line moved by 0.02 eV on average and 0.07 at most with the holes twice as far apart, at the same coverage (6 holes, in PBEsol); by 0.01 eV on average and 0.02 at most with a finer k-mesh (6 holes, in PBEsol); by 0.04 eV on average and 0.14 at most with a cutoff of 600 eV and exact projectors (6 holes, in r²SCAN). At the top of a tall species the holes' distance moved one by 0.11 eV. No thicker slab of a metal was tested. No shift of a surface species from a free molecule was checked against measurements, and such a one also has the error of the face's vacuum level. The lines are for this coverage, and include the field of the species in the other cells. In three PBEsol tests outside metals, a quarter of the coverage moved a line by 0.14 to 0.37 eV, or 14 to 27% of the species' change to the vacuum level. A line also depends on its structure: bonds 0.02 Å shorter moved one molecule's Hf 4f by 0.22 eV.", "doubts_on_the_structure": ["It counts as whole, but has 3 I–Ti bonds stretched by over 18%, and so has gone part of the way to a reaction."], "substrate": {"about": "Its own lines are of a hole in a supercell of 64 atoms of the bulk crystal, at the slab's calculated lattice. The scales' crystals have lattices of their own, so even a pure metal's line can differ a little from the one that sets its scale.", "binding_energy_eV": {"Rh 3d5/2": {"r²SCAN": 307.22, "RPBE": 307.22, "PBEsol": 307.22}}, "clean_face's_work_function_eV": {"r²SCAN": 5.14, "RPBE": 4.97, "PBEsol": 5.29}, "work_function_with_the_species_in_r²SCAN_eV": 4.18}, "lines": [{"line": "Ti 2p3/2", "atom": "Ti1", "which_is": "Ti in TiI4, bonded to 4 I, and to 4 Rh of the surface", "atoms_like_it_with_itself": 1, "bond_lengths_ang": {"I": [2.93, 3.03, 3.09, 3.21], "surface Rh": [2.18, 2.43, 2.74, 3.13]}, "height_over_the_clean_face's_outermost_heavy_atom_ang": 1.8, "doubt": "So cases with and without spin compare poorly.", "binding_energy_eV": {"RPBE": 454.43, "PBEsol": 454.42}, "shifts": [{"from": "free TiI4's Ti bonded to 4 I", "eV": {"RPBE": -3.38, "PBEsol": -3.11}, "initial-state_part_in_r²SCAN_eV": -0.93, "final-state_part_in_r²SCAN_eV": -2.6}], "in_r²SCAN": {"bader_charge_without_and_with_the_hole_e": [1.4, 1.05], "species'_gain_of_bader_electrons_with_the_hole": 1.23, "correction_for_the_hole's_images_already_included_eV": 0.0}}, {"line": "I 3d5/2", "atom": "I2", "which_is": "I in TiI4, bonded to Ti, and to 3 Rh of the surface", "atoms_like_it_with_itself": 3, "bond_lengths_ang": {"Ti": [3.09], "surface Rh": [2.63, 2.77, 2.91]}, "height_over_the_clean_face's_outermost_heavy_atom_ang": 2.3, "binding_energy_eV": {"r²SCAN": 619.9, "RPBE": 619.94, "PBEsol": 619.94}, "shifts": [{"from": "free TiI4's I bonded to Ti", "eV": {"r²SCAN": -1.11, "RPBE": -1.16, "PBEsol": -0.94}, "initial-state_part_in_r²SCAN_eV": 1.36, "final-state_part_in_r²SCAN_eV": -2.47}], "in_r²SCAN": {"bader_charge_without_and_with_the_hole_e": [-0.25, 0.01], "species'_gain_of_bader_electrons_with_the_hole": 0.84, "range_of_the_like_atoms'_initial-state_shifts_from_this_one_eV": [-0.23, 0.02], "correction_for_the_hole's_images_already_included_eV": 0.0}}, {"line": "I 3d5/2", "atom": "I3", "which_is": "I in TiI4, bonded to Ti, and to 2 Rh of the surface", "atoms_like_it_with_itself": 1, "bond_lengths_ang": {"Ti": [2.93], "surface Rh": [2.68, 2.75]}, "height_over_the_clean_face's_outermost_heavy_atom_ang": 2.4, "binding_energy_eV": {"r²SCAN": 619.82, "RPBE": 619.86, "PBEsol": 619.86}, "shifts": [{"from": "free TiI4's I bonded to Ti", "eV": {"r²SCAN": -1.19, "RPBE": -1.24, "PBEsol": -1.02}, "initial-state_part_in_r²SCAN_eV": 1.22, "final-state_part_in_r²SCAN_eV": -2.41}], "in_r²SCAN": {"bader_charge_without_and_with_the_hole_e": [-0.29, 0.0], "species'_gain_of_bader_electrons_with_the_hole": 0.82, "correction_for_the_hole's_images_already_included_eV": 0.0}}, {"line": "Rh 3d5/2", "atom": "Rh4", "which_is": "surface Rh bonded to 9 Rh, and to I and Ti of the species", "atoms_like_it_with_itself": 4, "bond_lengths_ang": {"Rh": "2.66 to 2.75", "species I": [2.63], "species Ti": [2.74]}, "height_over_the_clean_face's_outermost_heavy_atom_ang": 0.1, "binding_energy_eV": {"r²SCAN": 306.89, "RPBE": 306.89, "PBEsol": 306.89}, "shifts": [{"from": "the substrate's own line", "eV": {"r²SCAN": -0.33, "RPBE": -0.33, "PBEsol": -0.33}, "initial-state_part_in_r²SCAN_eV": -0.46, "final-state_part_in_r²SCAN_eV": 0.13}], "in_r²SCAN": {"bader_charge_without_and_with_the_hole_e": [-0.15, -0.23], "range_of_the_like_atoms'_initial-state_shifts_from_this_one_eV": [-0.06, 0.14], "correction_for_the_hole's_images_already_included_eV": 0.0}}, {"line": "Rh 3d5/2", "atom": "Rh5", "which_is": "surface Rh bonded to 9 Rh, and to I of the species", "atoms_like_it_with_itself": 7, "bond_lengths_ang": {"Rh": "2.63 to 2.73", "species I": [2.79]}, "height_over_the_clean_face's_outermost_heavy_atom_ang": 0.1, "binding_energy_eV": {"r²SCAN": 306.85, "RPBE": 306.85, "PBEsol": 306.85}, "shifts": [{"from": "the substrate's own line", "eV": {"r²SCAN": -0.37, "RPBE": -0.37, "PBEsol": -0.37}, "initial-state_part_in_r²SCAN_eV": -0.45, "final-state_part_in_r²SCAN_eV": 0.08}], "in_r²SCAN": {"bader_charge_without_and_with_the_hole_e": [-0.02, -0.13], "range_of_the_like_atoms'_initial-state_shifts_from_this_one_eV": [-0.07, 0.04], "correction_for_the_hole's_images_already_included_eV": 0.0}}], "agreement_of_the_functionals": {"shifts_whose_sign_they_agree_on": 5, "shifts_whose_sign_they_disagree_on": 0, "their_mean_span": "0.17 eV, or 13% of the shifts' mean size"}, "clean_face's_top_atoms'_binding_energies_in_r²SCAN_eV": ["Rh bonded to 9 Rh, 0.0 Å deep: 306.79", "Rh bonded to 12 Rh, 2.2 Å deep: 307.41"], "structure": {"about": "In Å, with z along the outward normal. The atoms with lines are numbered, and the rest of the species and the slab's nearest atoms follow.", "cell_ang": [[10.714, 0.0, 0.0], [-5.357, 9.279, 0.0], [0.0, 0.0, 19.0]], "atoms": ["Ti1 0.00 0.00 0.00", "I2 -3.04 -0.01 0.50", "I3 2.84 0.45 0.59", "Rh4 -1.94 -0.86 -1.73", "Rh5 2.08 -3.14 -1.75", "I 0.57 -2.92 0.59", "I -0.50 3.13 0.44", "Rh 0.79 -0.85 -1.85", "Rh -0.60 1.53 -1.79", "Rh -1.97 3.84 -1.79", "Rh -3.28 -3.16 -1.85", "Rh -0.62 -3.16 -1.78", "Rh 3.45 -0.84 -1.77", "Rh -4.61 -0.84 -1.80", "Rh 3.41 -2.36 -3.94", "Rh -1.92 -2.36 -3.96", "Rh 2.10 1.52 -1.76", "Rh 0.78 3.86 -1.79", "Rh 4.76 -3.12 -1.83", "Rh 2.10 -4.69 -3.96", "Rh 0.73 -5.48 -1.84", "Rh 0.74 -2.38 -4.01", "Rh -3.27 -0.05 -3.99", "Rh -3.31 1.51 -1.79", "Rh -0.60 -0.04 -3.98", "Rh 4.76 1.53 -1.84"]}, "run_times": ["the ground state of a slab in VASP, in PBEsol and then RPBE and then r²SCAN (69 atoms): 1,835 s on 16 vCPUs (AMD EPYC).", "a core hole of a slab in VASP, in PBEsol and then RPBE and then r²SCAN, 5 runs (69 atoms): 1,608 to 2,837 s each on 16 vCPUs (AMD EPYC, Intel Xeon)."]}